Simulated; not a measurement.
{"formula": "ZnMnIn2O6", "space_group": "R3", "property": "piezoelectric response", "method": {"name": "r²SCAN+U (U = 1.7 eV on Mn), from the Berry phases and stresses of strained cells, the Born charges and the vibrations at Γ, at 0 K, with those charges from Berry phases, and with the electronic permittivity in HSE06, in its magnetic order", "program": "dft", "known_error": "In our tests of r²SCAN on three crystals like wurtzite, d₃₃ was 2 to 20% from the measured one, and a soft crystal's coefficients, or those whose electrons' and atoms' parts largely cancel, can be much further off; none of those tests was on a magnet."}, "notes": ["Perturbation theory here doesn't take r²SCAN with spin, so the electronic permittivity, on which k² and g rest in part, is HSE06's. In our tests HSE06's electronic permittivity was 5% below the measured one in MnO, and 7 to 25% below PBEsol+U's in four oxides.", "The coefficients are the independent ones of one domain, in Voigt's notation, with x along a and y in the plane of a and b. e is for a held strain, and d for a free crystal. Both change sign in the inverted crystal.", "The remaining notes are on the crystal's structure and ground state.", "In our tests on oxides, the gap in r²SCAN with a U missed measured ones by 0.5 eV on average, and was about as often too wide as too narrow.", "r²SCAN+U can choose the wrong magnetic order, or give one to a crystal that really has none."], "structure": {"cell": {"a": 5.267, "c": 13.866}, "sites": [["Zn", "3a", 0, 0, 0], ["Mn", "3a", 0, 0, 0.4836], ["In", "3a", 0, 0, 0.2723], ["In", "3a", 0, 0, 0.7801], ["O", "9b", 0.0036, 0.6225, 0.2207], ["O", "9b", 0.0599, 0.3712, 0.0605]], "relaxed_in": "r²SCAN+U (U = 1.7 eV on Mn)", "starting_structure": "a calculated one from the Alexandria database"}, "values": {"largest_longitudinal_e_C_per_m2": 2.19, "largest_longitudinal_d_pC_per_N": 10.3, "largest_shear_d_pC_per_N": 15.2, "size_of_hydrostatic_d_pC_per_N": 10.6, "largest_longitudinal_g_mV_m_per_N": 59.1, "largest_thickness_coupling_k2_percent": 11.4, "largest_shear_thickness_coupling_k2_percent": 7.9, "largest_clamped_film_e31f_C_per_m2": 0.93, "largest_harvesting_figure_GPa": 6.8, "e_C_per_m2": {"e11": 0.39, "e14": -0.14, "e15": 0.57, "e22": 0.21, "e31": 1.08, "e33": 2.19}, "d_pC_per_N": {"d11": 3.5, "d14": -4.1, "d15": 12.1, "d22": 2.7, "d31": 0.1, "d33": 10.3}, "elastic_constants_GPa": {"C11": 304, "C12": 153, "C13": 98.6, "C33": 209, "C44": 58.1, "C14": 18.4, "C15": -5.2}}, "ground_state": {"method": "r²SCAN+U", "program": "dft", "energy_above_hull_meV_per_atom": 50, "magnetic_order": "ferromagnetic"}, "notes_on_the_results": {"notes": ["The longitudinal e is largest in size along c, at +2.19 C/m². Of that, 0.00 comes from the electrons with the atoms held, and +2.19 from the atoms' shifts, to which the vibration at 211 cm⁻¹ (45% In, 44% O and 10% Mn, by kinetic energy) gives +2.02.", "A plate's most nearly longitudinal thickness vibration has a coupling k² of up to 11.4%, with the plate's normal along c. Along it, the static permittivity with the cell held is 20.0, and the stiffness against stretching is 209 GPa. A shear thickness vibration's k² is up to 7.9%, with the normal along (x, y, z) = (0.96, 0.28, 0.07). Its motion is along (x, y, z) = (0.07, −0.50, 0.86), with an e of 0.70 C/m² in size and a stiffness at zero field of 47.6 GPa. The static permittivity along that normal is 13.6.", "In a film that its substrate holds in the plane, the transverse coefficient e₃₁,f, which is the charge on its faces for a stretch in the plane, is up to 0.93 C/m² in size, with the film's normal along (x, y, z) = (0.70, 0.70, 0.09). With that normal, e₃₁,f is +0.93 C/m² for a stretch along (x, y, z) = (−0.68, 0.70, −0.21), against +0.15 for one across that. Of the +0.93, +0.19 comes from the electrons with the atoms held, and +0.74 from the atoms' shifts. The harvesting figure e₃₁,f²/ε is up to 6.8 GPa, with the normal along (x, y, z) = (0.71, 0.71, 0.07), where the film's relative permittivity is 14.4.", "In size, the largest longitudinal d is 10.3 pC/N, along c. The largest voltage coefficient g of a plate with electrodes on its faces, which is d over the free crystal's permittivity, both along its normal, is 59.1 mV m/N, along (x, y, z) = (−0.25, 0.80, 0.55). The largest shear coefficient of any cut is 15.2 pC/N in size, with the field along (x, y, z) = (0.93, 0.35, 0.14), and the shear in a plane that contains the field. The hydrostatic coefficient, which is the polarisation that an equal pressure on all sides gives, is 10.6 pC/N in size. For a field along the polar axis, in whichever sense gives the larger result, the least of the three principal strain coefficients is 0.1 pC/N. That is no further from zero than its error of 0.8 pC/N, so its sign isn't settled.", "For comparison, the crystal was relaxed again and calculated wholly in PBEsol, with a U of 3.9 eV on Mn. Its volume there is 0.1% smaller. Its gap on the k-mesh is then 1.66 eV. That gives a largest longitudinal e of 1.97 C/m² and d of 10.1 pC/N. That relaxation, and any run in PBEsol with phonons or Berry phases, count in this record's times, but not in its values."]}, "run_times": {"this_property": ["r²SCAN+U finite-difference Γ-point phonons with their ground state (10 atoms, 5×5×5 k-mesh, spin-polarised): 2.4 min on 16 vCPUs (Intel Xeon).", "r²SCAN+U single point with Berry-phase polarisation, 6 runs (10 atoms, spin-polarised): from 20 s to 51 s (both of those: 5×5×5 k-mesh) on 4 vCPUs (Intel Xeon), summing to 3.5 min.", "r²SCAN+U single point with Berry-phase polarisation, 20 runs (10 atoms, 6×6×6 k-mesh, spin-polarised): 12 to 32 s each on 16 vCPUs (Intel Xeon), summing to 6.6 min.", "HSE06 single point (10 atoms, 50 k-points, spin-polarised): 47 s on 16 vCPUs (Intel Xeon).", "HSE06 DFPT permittivity and Born charges with their ground state (10 atoms, 50 k-points, further k-points of its own for the field's response, spin-polarised): 3.9 min on 16 vCPUs (Intel Xeon).", "PBEsol+U single point, 2 runs (10 atoms, spin-polarised): 7 s (98 k-points) and 36 s (7×7×7 k-mesh) on 4 vCPUs (Intel Xeon).", "PBEsol+U relaxation (10 atoms, 98 k-points, spin-polarised, 6 steps): 30 s on 4 vCPUs (Intel Xeon).", "PBEsol+U single point with band energies (10 atoms, 7×7×7 k-mesh, bands at 93 k-points, spin-polarised): 14 s on 16 vCPUs (Intel Xeon).", "PBEsol+U single point with band energies, 2 runs (10 atoms, 7×7×7 k-mesh, spin-polarised): 24 s (bands at 15 k-points) and 46 s (bands at 52 k-points) on 4 vCPUs (Intel Xeon).", "PBEsol+U DFPT Γ-point phonons, permittivity and Born charges with their ground state (10 atoms, 5×5×5 k-mesh, further k-points of its own for the field's response, spin-polarised): 2.1 min on 16 vCPUs (Intel Xeon).", "PBEsol+U single point with Berry-phase polarisation (10 atoms, 7×7×7 k-mesh, spin-polarised): 18 s on 4 vCPUs (Intel Xeon).", "PBEsol+U single point with Berry-phase polarisation, 4 runs (10 atoms, 7×7×7 k-mesh, spin-polarised): 22 to 27 s each on 16 vCPUs (Intel Xeon), summing to 1.7 min.", "Together these used 5.1 vCPU-hours."]}}